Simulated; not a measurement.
{"step": "MoI4* → MoI3* + I*", "covered_by": "I*, 6 in the cell, or 5.3 a nm²", "face": "Mo(110)", "about": "Part of a network of reactions for the thermal atomic layer deposition of Mo on itself. The slab was cut from the crystal at rev-vdW-DF2's lattice (a = 3.149 Å), and is 6.7 Å thick, with its lowest 50% of atoms held. In rev-vdW-DF2's tests of this slab with Cl, CO and an adatom, a finer k-mesh than the energies' moved an energy of adsorption by up to 0.03 eV (1.5%), a wider cell (where the site was the same) by 0.02 eV (0.8%), and more held layers by 0.02 eV (0.9%), where the percentages are of those energies' mean size. ", "method": "Plane-wave PAW DFT in our DFT code. rev-vdW-DF2 made the structures and vibrations, from starts that learned potentials proposed, and r²SCAN+rVV10, optB88-vdW and RPBE are single points on those structures. optB88-vdW is close kin to rev-vdW-DF2, so their agreement shows little. RPBE has no dispersion, so it binds large fragments too weakly, to the slab and to each other. A star marks what is adsorbed. Energies are electronic, with no zero-point energy unless they say so. PET-MAD ran with D3 dispersion. The slab is Mo64, with its lowest 32 atoms held, in a cell of 1.12 nm² by 27.5 Å, with a dipole correction. Its k-mesh is 2×2 shifted for structures and 3×3 for energies, which are extrapolated from a Gaussian smearing of 0.2 eV. Each energy had a search for lower electronic states. rev-vdW-DF2's also tested for a magnet, and the other methods have spin only where it found one. In a bond or a structure the slab's atoms are marked (s) and the layer's (l), and z is from the slab's highest atom under the layer alone. Atoms count as bonded within 1.22 times the sum of their covalent radii plus 0.1 Å, and hollows of different stacking aren't told apart. Wavenumbers are with the slab held still, so by the reduced mass the stretch of a bond to one of its atoms is too low, by up to about half where that atom is much the lighter. The layer is held still too, so the stretch of a heavy atom's bond to one of its light atoms can be several times too low. The layer's copies are spectators, and whatever the equation names is added to them. Every structure has that same count, which stay whole on the slab but are arranged anew, and its energy is taken against the layer alone, as its own search arranged it, which needn't be the lowest way. What is added can squeeze the spectators into the rest of a small cell, which can cost more than on a wide face at this coverage. Only a metal atom that is added, bare or in a complex, may bond to spectators, and not if one of its ligands is their like. Any other bond to one counts as another species, and so as another step. Whether such a layer would form, or last at a process's temperature, isn't tested here. Each reactant and product is at its lowest found, in a cell of its own with the whole layer. But MoI4* was sought by landing the free molecule, so a lower form may lie behind a barrier. A path may pass through such a form, and the values still count from the given one.", "the_layer_alone_in_rev-vdW-DF2": {"copies_by_their_bonds": {"I to 3 Mo": 6}}, "search": "The learned potential PET-MAD began 36 scans and 80 guesses with the bonds half made, and refined the lowest.", "known_errors": ["Against 15 barriers of small molecules on Ru, Rh, Ir and NiAl, derived from measurements (three are those of functionals that match molecular beams, one of them RPBE), the mean absolute error was 0.41 eV (46% of the mean size) in rev-vdW-DF2, 0.50 (55%) in r²SCAN+rVV10, 0.35 (39%) in optB88-vdW and 0.16 (18%) in RPBE. On average rev-vdW-DF2 put the 7 from the gas 0.56 eV (77%) too low, the 5 splittings on the surface 0.29 eV (31%) too low and the 3 recombinations 0.28 eV (22%) too high. In rev-vdW-DF2, 29 differences between them of over 0.2 eV (0.87 on average) were 58% off, and 86% had the right sign. So rev-vdW-DF2 missed our pass mark (0.2 eV and 25%, with differences under 50% off and 85% right in sign). RPBE met it. Trends between faces are barely tested. No measured case had a halogen, a precursor or a large ligand, or was on Mo or a silicide.", "In all 26 whole reactions that were checked against tabulated enthalpies (of metal halides, carbonyls and RuO₄), all four methods put the way from the gaseous precursor to the film too far uphill, by a mean 1.6 to 1.9 eV a molecule (47% to 57% of the mean size). Their spread doesn't show this error, and how it's shared among the steps is unknown.", "That check is of clean faces. Among spectators only two values were checked, water's binding among O on Ru and CO's barrier to burning among O on Rh (with 0.44 of a layer, against the measured 0.5), and the mean absolute error was 0.18 eV (20% of the mean size) in rev-vdW-DF2, 0.33 (37%) in r²SCAN+rVV10, 0.18 (21%) in optB88-vdW and 0.27 (30%) in RPBE. These are too few for a pass.", "A lower arrangement may exist. A fragment that is no step's reactant has seldom had such a start.", "Of 161 random states and tops on covered faces, a search twice as long from another seed found one lower by over 0.1 eV for 29 (18%), by 1.12 eV at most, and only a higher one for 25. It found one for 1 of the 2 that had none.", "In 14 random cases with no spin in the narrower cells, VASP's r²SCAN+rVV10 gave the saddles' heights over their two ends within 0.008 eV of this program's on average (1.0% of their mean size), and 0.04 eV at worst."], "outcome": "Its barrier is unknown, which doesn't show that the step is slow. The search with the potential found no path from these reactants to these products. That may mean that the layer leaves it no room or reacts with it, or only that the search failed.", "doubts": ["Some of these results are doubtful; see the notes after them."], "notes_on_the_results": {"doubts": ["In rev-vdW-DF2 5 of 6 starts of MoI4* didn't stay as they were. The lowest of those bonded to a spectator, or changed or pushed off one, 1.52 eV below the given state, which may be short-lived."]}, "run_times": ["a search for a fragment's layers with the learned potential PET-MAD (74 atoms): 528 s on 16 vCPUs (AMD EPYC).", "anneals by molecular dynamics, and relaxations with a learned potential, and not DFT (70 atoms): 91 s on one shared H100.", "relaxations with a learned potential, and not DFT (70 atoms): 1 s on one shared H100.", "rev-vdW-DF2 relaxation of a slab in our DFT code, 4 runs (70 atoms): 46 to 75 s each on 16 vCPUs (AMD EPYC).", "rev-vdW-DF2 single point on a slab in our DFT code, with a search for lower electronic states (70 atoms): 257 s on 16 vCPUs (AMD EPYC).", "a search for a fragment's poses with the learned potential PET-MAD (69 atoms): 410 s on 16 vCPUs (AMD EPYC).", "a search for a fragment's poses among spectators with the learned potential PET-MAD (75 atoms): 189 s on 16 vCPUs (AMD EPYC).", "a search for a step's saddles with the learned potential PET-MAD (75 atoms): 736 s on 16 vCPUs (AMD EPYC)."]}